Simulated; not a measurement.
{"formula": "Sr3PdCu", "space_group": "P2_1/m", "property": "Bader charges", "method": {"name": "r²SCAN, with Bader's analysis of the density", "program": "our DFT code", "known_error": "In our tests on over 100 crystals, our DFT code's and VASP's mean charges of an element differed by 0.01 e in the median, and by about 0.3 e at most, in perchlorates, where our DFT code's match a calculation with all the electrons."}, "notes": ["Sites are numbered by element in the order of the structure's list, and are given only where an element's atoms differ by 0.05 e or more.", "A Bader charge is not an oxidation state: in a salt it's usually smaller, and in an alloy it also counts how the atoms share the space.", "Our own script averages the atoms' charges, and gives any maximum of the density on a bond between two like atoms of a non-metal or metalloid to those atoms.", "Electrons between the atoms, as in an electride, count as an atom's unless the density has a maximum there."], "structure": {"cell": {"a": 7.345, "b": 4.217, "c": 11.051, "beta": 103.15}, "sites": [["Sr", "2e", 0.2277, 0.25, 0.0699], ["Sr", "2e", 0.2609, 0.25, 0.4331], ["Sr", "2e", 0.7556, 0.25, 0.2466], ["Pd", "2e", 0.9296, 0.25, 0.7791], ["Cu", "2e", 0.5691, 0.25, 0.7186]], "relaxed_in": "r²SCAN", "starting_structure": "a calculated one from the Alexandria database"}, "values": {"mean_charges_e": {"Sr": 1.12, "Pd": -1.91, "Cu": -1.45}, "charges_of_unlike_sites_e": {"Sr1": 1.15, "Sr2": 1.15, "Sr3": 1.06}, "mean_basin_volumes_Å3": {"Sr": 27.4, "Pd": 44.3, "Cu": 40.3}}, "ground_state": {"method": "r²SCAN", "program": "our DFT code", "energy_above_hull_meV_per_atom": 57, "magnetic_order": "none"}, "run_times": {"this_property": ["Our DFT code, r²SCAN single point with Bader charges (10 atoms, 294 k-points): 19 s on 16 vCPUs (AMD EPYC)."]}}